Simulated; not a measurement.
{"formula": "Na3SmTm2Se6", "space_group": "C2/m", "property": "refractive index and optical absorption", "method": {"name": "r²SCAN+rVV10 by independent particles, moved to HSE06's gap, without excitons, local fields, phonons or spin–orbit coupling", "program": "our DFT code", "known_error": "We have no test with 4f electrons held in the core, and in our tests on 54 other crystals with direct gaps over 1.2 eV, it missed the refractive index measured below the gap by 3% on average."}, "notes": ["The 4f electrons of Sm and Tm are held in the core, so every transition from or to them is missing, and the real crystal can absorb light below these onsets.", "The onsets share the error of HSE06's gap. In our tests on six semiconductors with 4f electrons in the core, HSE06's gap was narrower than the measured one, mostly an edge of absorption, by 0.35 eV on average and by up to 0.6.", "Coordinates of k are in the reciprocal axes of the conventional cell.", "The remaining notes are on the crystal's structure and ground state.", "Sm and Tm are calculated as trivalent, with their 4f electrons held in the core, so those moments and levels are left out. Their PAW files are pslibrary's, regenerated with an added f projector that was set by agreement with VASP.", "Sm's empty 4f level may really lie below the conduction band, and narrow the gap. Tm's empty 4f level may really lie below the conduction band, and narrow the gap.", "The gap in r²SCAN+rVV10 is usually too narrow, unless a real 4f level lies inside it."], "values": {"refractive_index_at_long_wavelengths": 2.37, "electronic_permittivity": 5.6, "refractive_index_at_589_nm": 2.52, "refractive_index_at_589_nm_by_polarisation": {"perpendicular to the ab plane": 2.4, "along b": 2.58, "along a": 2.58}, "birefringence_at_long_wavelengths": 0.134, "birefringence_at_589_nm": 0.182, "abbe_number": 11, "onset_of_direct_absorption_at_1_per_μm_eV": 3.56, "onset_above_band_gap_eV": 0.93, "onset_of_direct_absorption_at_10_per_μm_eV": 3.67, "direct_absorption_at_589_nm_per_μm": 0, "efficiency_of_an_ideal_solar_cell_0.5_μm_thick_by_direct_absorption_percent": 0.9}, "structure": {"cell": {"a": 7.098, "b": 12.291, "c": 7.261, "beta": 109.05}, "sites": [["Na", "2a", 0, 0, 0], ["Na", "4g", 0, 0.335, 0], ["Sm", "2d", 0, 0.5, 0.5], ["Tm", "4h", 0, 0.1669, 0.5], ["Se", "4i", 0.2357, 0, 0.7323], ["Se", "8j", 0.2484, 0.3291, 0.732]], "relaxed_in": "r²SCAN+rVV10", "starting_structure": "a calculated one from the Alexandria database"}, "ground_state": {"method": "r²SCAN+rVV10", "program": "our DFT code", "energy_above_hull_meV_per_atom": 3, "magnetic_order_without_4f_moments": "none"}, "notes_on_the_results": {"notes": ["Every transition is moved up by 0.48 eV, which makes the least direct gap 3.14 eV, as in HSE06. The band gap in HSE06 is 2.63 eV, and without phonons nothing is absorbed between the two.", "The transition across r²SCAN+rVV10's least direct gap, at a point near k = (0, 0.83, 0), is forbidden or nearly so: its Kane energy 2|p|²/m is under 0.01 eV. The first transition at that point whose mean Kane energy is 1 eV or more lies 0.65 eV higher.", "Direct absorption that is under 1 per μm, but can still matter in a thick piece, begins at the least direct gap of 3.14 eV.", "Some polarisation reaches 1 per μm at 3.55 eV, and at 3.64 eV all of them do, a spread of 0.08 eV. The first polarisation lies at 6° from a and the last nearly perpendicular to the ab plane, 87° apart.", "Up to 10 eV, the mean ε₂, smoothed by 0.1 eV, has peaks of 12 at 4.1 eV and 10 at 6.7 eV.", "Sunlight (AM1.5G) offers 4.7 mA/cm² above the band gap of 2.63 eV, of which a film 500 nm thick on a mirror, with no reflection at its front, absorbs 0.4 by direct transitions. With only the radiative loss of a perfect absorber with that gap, a film's efficiency would be 0.9%. With so indirect a gap a real film also absorbs with a phonon's help, as silicon does, and could be far more efficient."]}, "run_times": {"this_property": ["Our DFT code, HSE06 single point with band energies (12 atoms, 36 k-points, bands at 5 k-points): 2.9 min on 16 vCPUs (Intel Xeon).", "Our DFT code, r²SCAN+rVV10 single point with independent-particle optics (12 atoms, 63 k-points, 148 bands, k·p interpolation between the k-points): 2.3 min on 4 vCPUs (Intel Xeon).", "Our DFT code, r²SCAN+rVV10 single point with independent-particle optics (12 atoms, 63 k-points, 1 k-point for the optics, 40 empty bands): 53 s on 4 vCPUs (Intel Xeon).", "Together these used 59 vCPU-minutes."]}}